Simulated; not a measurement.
{"formula": "CaHgSiO4·H2O", "space_group": "Cc", "property": "electric field gradients and quadrupole couplings", "method": {"name": "r²SCAN", "program": "dft", "known_error": "These runs use's own PAW data, which differ from the ground state's."}, "notes": ["The gradients are for atoms at rest. Vzz is the tensor's principal value of largest size. A coupling is the size of eQVzz/h, for the isotope's tabulated quadrupole moment Q (Stone, IAEA, INDC(NDS)-0833, 2021). A site's number counts its element's sites in the structure's order.", "Spin–orbit coupling is left out, which can move the gradients at and beside Hg. In our tests it moved some heavy elements' by next to nothing, and Bi's in Bi₂Se₃ by over half.", "We haven't compared a gradient at Hg with measurement, so the known error doesn't cover it.", "Our tests had no ²H. Where water or a CH₃, NH₃ or NH₄ group turns, a measured coupling is an average, and can be far smaller.", "The remaining notes are on the crystal's structure and ground state.", "The gap in r²SCAN is typically 20 to 30% too narrow, by our tests."], "caution": "Some of these results are doubtful; see the notes after them.", "values": {"sites": {"Ca": {"Vzz_1e21_V_per_m2": -1.89, "asymmetry": 0.97, "isotope": "43Ca", "quadrupole_coupling_size_MHz": 1.86, "highest_NQR_line_MHz": 0.358}, "Hg": {"Vzz_1e21_V_per_m2": -52.0, "asymmetry": 0.25, "Vzz_axis": "towards a neighbouring O", "isotope": "201Hg", "quadrupole_coupling_size_MHz": 486, "highest_NQR_line_MHz": 246}, "H1": {"Vzz_1e21_V_per_m2": 2.83, "asymmetry": 0.13, "isotope": "2H", "quadrupole_coupling_size_MHz": 0.196, "highest_NQR_line_MHz": 0.153}, "H2": {"Vzz_1e21_V_per_m2": 2.58, "asymmetry": 0.13, "isotope": "2H", "quadrupole_coupling_size_MHz": 0.178, "highest_NQR_line_MHz": 0.14}, "Si": {"Vzz_1e21_V_per_m2": -2.24, "asymmetry": 0.82}, "O1": {"Vzz_1e21_V_per_m2": 4.1, "asymmetry": 0.5, "isotope": "17O", "quadrupole_coupling_size_MHz": 2.54, "highest_NQR_line_MHz": 0.728}, "O2": {"Vzz_1e21_V_per_m2": 9.5, "asymmetry": 0.66, "isotope": "17O", "quadrupole_coupling_size_MHz": 5.88, "highest_NQR_line_MHz": 1.65}, "O3": {"Vzz_1e21_V_per_m2": -11.4, "asymmetry": 0.86, "isotope": "17O", "quadrupole_coupling_size_MHz": 7.06, "highest_NQR_line_MHz": 1.91}, "O4": {"Vzz_1e21_V_per_m2": 9.17, "asymmetry": 0.81, "isotope": "17O", "quadrupole_coupling_size_MHz": 5.68, "highest_NQR_line_MHz": 1.55}, "O5": {"Vzz_1e21_V_per_m2": 3.54, "asymmetry": 0.5, "isotope": "17O", "quadrupole_coupling_size_MHz": 2.19, "highest_NQR_line_MHz": 0.63}}}, "structure": {"cell": {"a": 5.125, "b": 17.133, "c": 5.552, "beta": 104.41}, "sites": [["Ca", "4a", 0, 0.0683, 0], ["Hg", "4a", 0.0797, 0.2596, 0.233], ["H", "4a", 0.2882, 0.0787, 0.5715], ["H", "4a", 0.4652, 0.0156, 0.748], ["Si", "4a", 0.161, 0.377, 0.8593], ["O", "4a", 0.2564, 0.4631, 0.8006], ["O", "4a", 0.2656, 0.3184, 0.6645], ["O", "4a", 0.2863, 0.0422, 0.7098], ["O", "4a", 0.3066, 0.3512, 0.1503], ["O", "4a", 0.3368, 0.1307, 0.3098]], "relaxed_in": "r²SCAN", "starting_structure": "a calculated one from the Open Quantum Materials Database"}, "ground_state": {"method": "r²SCAN", "program": "dft", "energy_above_hull_meV_per_atom": 29, "magnetic_order": "none"}, "notes_on_the_results": {"notes": ["Where the asymmetry is near 1, Vzz's sign and axis say little."]}, "run_times": {"this_property": ["r²SCAN single point with electric field gradients (20 atoms, 216 k-points): 82 s on 4 vCPUs (Intel Xeon)."]}}